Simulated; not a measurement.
{"formula": "K2CdZrSe4", "space_group": "P2/m", "property": "refractive index and optical absorption", "method": {"name": "r²SCAN+rVV10 by independent particles, moved to HSE06's gap, without excitons, local fields, phonons or spin–orbit coupling", "program": "dft", "known_error": "In our tests on 54 crystals with direct gaps over 1.2 eV, it missed the refractive index measured below the gap by 3% on average, while Abbe numbers were about a quarter too high, and absorption near the edge was often only half the measured."}, "notes": ["The onsets share the error of HSE06's gap. In our tests on 150 semiconductors to which it gave 1 to 4 eV, HSE06 missed the measured gap by 0.3 eV on average, and was up to about 1 eV too narrow in ionic ones.", "Coordinates of k are in the reciprocal axes of the conventional cell."], "caution": "Some of these results are doubtful; see the notes after them.", "structure": {"cell": {"a": 7.153, "b": 4.006, "c": 7.858, "beta": 108.21}, "sites": [["K", "1a", 0, 0, 0], ["K", "1e", 0.5, 0.5, 0], ["Cd", "1f", 0, 0.5, 0.5], ["Zr", "1g", 0.5, 0, 0.5], ["Se", "2m", 0.244, 0, 0.6941], ["Se", "2n", 0.2845, 0.5, 0.2944]], "relaxed_in": "r²SCAN+rVV10", "starting_structure": "a calculated one from the Alexandria database"}, "values": {"refractive_index_at_long_wavelengths": 2.62, "electronic_permittivity": 6.87, "refractive_index_at_589_nm": 3.11, "refractive_index_at_589_nm_by_polarisation": {"nearly perpendicular to the ab plane": 2.65, "along b": 3.22, "at 3° from a": 3.41}, "birefringence_at_long_wavelengths": 0.353, "birefringence_at_589_nm": 0.764, "abbe_number": null, "onset_of_direct_absorption_at_1_per_μm_eV": 1.39, "onset_above_band_gap_eV": 0.17, "onset_of_direct_absorption_at_10_per_μm_eV": 2.41, "direct_absorption_at_589_nm_per_μm": 1.8, "efficiency_of_an_ideal_solar_cell_0.5_μm_thick_by_direct_absorption_percent": 23.4}, "ground_state": {"method": "r²SCAN+rVV10", "program": "dft", "energy_above_hull_meV_per_atom": 18, "magnetic_order": "none"}, "notes_on_the_results": {"notes": ["Every transition is moved up by 0.42 eV, which makes the least direct gap 1.37 eV, as in HSE06. The band gap in HSE06 is 1.23 eV, and without phonons nothing is absorbed between the two.", "The transition across r²SCAN+rVV10's least direct gap, at the zone-boundary point k = (0.5, 0, −0.5), is weak: its Kane energy 2|p|²/m is 0.22 eV, as a mean over polarisations. The first transition at that point whose mean Kane energy is 1 eV or more lies 1.23 eV higher.", "Some polarisation reaches 1 per μm at 1.37 eV, and at 2.35 eV all of them do, a spread of 0.98 eV. The first polarisation lies along b and the last at 6° from c, 90° apart.", "Up to 8 eV, the mean ε₂, smoothed by 0.1 eV, has peaks of 0.53 at 1.5 eV, 7.3 at 2.6 eV, 8.6 at 3.0 eV and 9.7 at 6.0 eV.", "Light of 589 nm lies above the direct gap, so the index there is the real part of a complex one, which we haven't tested and which can change fast with the wavelength. The mean index rises by 0.5866 from 656 to 486 nm, for an Abbe number of 3.6, which doesn't count, since the crystal absorbs at or near those wavelengths.", "Sunlight (AM1.5G) offers 38.6 mA/cm² above the band gap of 1.23 eV, of which a film 500 nm thick on a mirror, with no reflection at its front, absorbs 27.5 by direct transitions. With only the radiative loss of a perfect absorber with that gap, a film's efficiency would be 23.4%.", "The remaining notes are on the crystal's structure and ground state.", "At its size, the gap in r²SCAN+rVV10 is typically 20 to 40% too narrow, by our tests, and can be under half the real one."]}, "run_times": {"this_property": ["HSE06 single point with band energies (8 atoms, 72 k-points, bands at 7 k-points): 32 s on 16 vCPUs (Intel Xeon).", "r²SCAN+rVV10 single point with independent-particle optics (8 atoms, 144 k-points, 72-point k-mesh for the optics, 101 bands, k·p interpolation between the k-points): 90 s on 4 vCPUs (Intel Xeon).", "r²SCAN+rVV10 single point with independent-particle optics (8 atoms, 144 k-points, 1 k-point for the optics, 18 empty bands): 53 s on 4 vCPUs (Intel Xeon).", "Together these used 18 vCPU-minutes."]}}